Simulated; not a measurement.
{"series": "Non-metal atoms through monolayer h-BN with a four-atom hole (one N and its three neighbours)", "what_changes": "the atom", "about": "These values are gathered from the members' own records, and the series may have further members that aren't given here. A pair of members is compared in the methods that have both. The methods disagree on it if two put it in opposite orders, each by more than any stated margin, and it's otherwise too close to tell if one is within that margin. Signs are counted likewise. A percentage is null where the mean size is within the margin. Agreement between methods doesn't show that they're right.", "quantities": [{"quantity": "the barrier for one neutral atom to pass through, from where it lands on the upper face (0 where it falls into the opening; a low one can hide a deep trap, as it leaves out the energy to get away), in eV", "methods_and_checks": ["Plane-wave PAW DFT in VASP 6.6.1, on a neutral, free-standing sheet. r²SCAN+rVV10 (in TaS₂ and NbS₂, rev-vdW-DF2) relaxed the minima and paths, which the learned potential PET-MAD-S 1.6 proposed, and the other functionals are single points at its structures. Energies are static, with no zero-point terms. This kind missed its only measured barrier: r²SCAN+rVV10 gives 4.2 eV for H through flat graphene, four times the 1.0 eV that one lab infers for it (Sun et al., arXiv:1912.09220), perhaps of another process. H's binding to graphene is within 3% of a value inferred from its lifetime on graphite, and Si's bond in graphene's vacancy within 4% of its imaged length. Six of seven observed sites or moments are right. The exception is H on h-BN, which is seen on B in a thin film, and here rests unbonded. Nothing is checked for the chalcogenides, or for a barrier at a defect. The search can miss a lower path or minimum. Two random cases that were searched again, harder and from another seed, gave the same within 1 meV, which is too few to say how often. The cell's size is still untested for atoms. The other functionals are at the main one's lattice constant, so part of their spread is strain. In graphene and h-BN, RPBE gains about 0.8 eV for each Å by which the sheet's bonds lengthen in all, which can be most of a low barrier, and rev-vdW-DF2 a third of that. "], "members": [{"member": "H", "note": "From above the atom relaxes as far as it does from below, so no barrier was found on the way in. What holds it back is the depth of its minimum. Another drop stopped further out, at a height of 2.1 Å and 4.6 eV higher in r²SCAN+rVV10, and the hop in from there wasn't climbed. In r²SCAN+rVV10 the opening holds the atom 4.6 eV more tightly than the perfect sheet's face does, so getting away costs more than passing.", "r²SCAN+rVV10": 0.0}, {"member": "B", "note": "From above the atom relaxes as far as it does from below, so no barrier was found on the way in. What holds it back is the depth of its minimum. In r²SCAN+rVV10 the opening holds the atom 10.7 eV more tightly than the perfect sheet's face does, so getting away costs more than passing. The guest is one of the sheet's own elements, so it can fill an empty site, or change places with one of the sheet's atoms. Only its own passage was searched, and such an exchange may be far easier, so no rate is given.", "r²SCAN+rVV10": 0.0}, {"member": "C", "note": "From above the atom relaxes as far as it does from below, so no barrier was found on the way in. What holds it back is the depth of its minimum. In r²SCAN+rVV10 the opening holds the atom 9.4 eV more tightly than the perfect sheet's face does, so getting away costs more than passing.", "r²SCAN+rVV10": 0.0}, {"member": "N", "note": "From above the atom relaxes as far as it does from below, so no barrier was found on the way in. What holds it back is the depth of its minimum. Another drop stopped further out, at a height of 2.4 Å and 7.3 eV higher in r²SCAN+rVV10, and the hop in from there wasn't climbed. In r²SCAN+rVV10 the opening holds the atom 7.3 eV more tightly than the perfect sheet's face does, so getting away costs more than passing. The guest is one of the sheet's own elements, so it can fill an empty site, or change places with one of the sheet's atoms. Only its own passage was searched, and such an exchange may be far easier, so no rate is given.", "r²SCAN+rVV10": 0.0}, {"member": "O", "note": "In r²SCAN+rVV10 the top lies 5.1 eV under the free atom, so the barrier and any rate are only those of moving between two bound sites, and not of getting free. In r²SCAN+rVV10 the opening holds the atom 3.8 eV more tightly than the perfect sheet's face does, so getting away costs more than passing. At the top the sheet's bonds are 0.11 Å shorter in all than at the landing. By a fit across our cases, that alone raises RPBE+D3(0)'s value by about 0.1 eV, as the sheet isn't at its own lattice constant, so the spread here isn't that of the fully relaxed methods.", "r²SCAN+rVV10": 0.05, "HSE06+D3(BJ)": 0.04, "rev-vdW-DF2": 0.07, "RPBE+D3(0)": 0.08}, {"member": "F", "note": "In r²SCAN+rVV10 the top lies 3.1 eV under the free atom, so the barrier and any rate are only those of moving between two bound sites, and not of getting free. In r²SCAN+rVV10 the opening holds the atom 2.0 eV more tightly than the perfect sheet's face does, so getting away costs more than passing. 1 of the proposed minima didn't relax in DFT, and could be lower. At the top the sheet's bonds are 0.48 Å shorter in all than at the landing. By a fit across our cases, that alone raises RPBE+D3(0)'s value by about 0.4 eV, as the sheet isn't at its own lattice constant, so the spread here isn't that of the fully relaxed methods.", "r²SCAN+rVV10": 0.51, "HSE06+D3(BJ)": 0.66, "rev-vdW-DF2": 0.64, "RPBE+D3(0)": 0.79}, {"member": "Si", "note": "From above the atom relaxes as far as it does from below, so no barrier was found on the way in. What holds it back is the depth of its minimum. In r²SCAN+rVV10 the opening holds the atom 8.5 eV more tightly than the perfect sheet's face does, so getting away costs more than passing.", "r²SCAN+rVV10": 0.0}, {"member": "P", "note": "From above the atom relaxes as far as it does from below, so no barrier was found on the way in. What holds it back is the depth of its minimum. Another drop stopped further out, at a height of 2.9 Å and 8.2 eV higher in r²SCAN+rVV10, and the hop in from there wasn't climbed. In r²SCAN+rVV10 the opening holds the atom 8.3 eV more tightly than the perfect sheet's face does, so getting away costs more than passing.", "r²SCAN+rVV10": 0.0}, {"member": "S", "note": "In r²SCAN+rVV10 no hump of the path rises 0.02 eV over its highest minimum, so that minimum is given as its top. In r²SCAN+rVV10 the top lies 6.7 eV under the free atom, so the barrier and any rate are only those of moving between two bound sites, and not of getting free. In r²SCAN+rVV10 the opening holds the atom 6.0 eV more tightly than the perfect sheet's face does, so getting away costs more than passing.", "r²SCAN+rVV10": 0.0, "HSE06+D3(BJ)": 0.0, "rev-vdW-DF2": 0.0, "RPBE+D3(0)": 0.0}, {"member": "Cl", "note": "There is no barrier to give, as no path gave a reliable top."}, {"member": "Se", "note": "In r²SCAN+rVV10 no hump of the path rises 0.02 eV over its highest minimum, so that minimum is given as its top. In r²SCAN+rVV10 the top lies 6.0 eV under the free atom, so the barrier and any rate are only those of moving between two bound sites, and not of getting free. In r²SCAN+rVV10 the opening holds the atom 5.6 eV more tightly than the perfect sheet's face does, so getting away costs more than passing.", "r²SCAN+rVV10": 0.0, "HSE06+D3(BJ)": 0.0, "rev-vdW-DF2": 0.0, "RPBE+D3(0)": 0.0}, {"member": "Br", "note": "In r²SCAN+rVV10 no hump of the path rises 0.02 eV over its highest minimum, so that minimum is given as its top. A trap lies on the path, out of which the atom has to climb about 0.9 eV in r²SCAN+rVV10, more than the barrier from above. In r²SCAN+rVV10 the top lies 2.3 eV under the free atom, so the barrier and any rate are only those of moving between two bound sites, and not of getting free. In r²SCAN+rVV10 the opening holds the atom 2.7 eV more tightly than the perfect sheet's face does, so getting away costs more than passing.", "r²SCAN+rVV10": 0.0, "HSE06+D3(BJ)": 0.0, "rev-vdW-DF2": 0.0, "RPBE+D3(0)": 0.0}], "agreement": {"margin": 0.1, "all methods": {"on_each_member's_sign": {"agree": 1, "disagree": 0, "too_close_to_tell": 4}, "on_each_pair's_order": {"agree": 4, "disagree": 0, "too_close_to_tell": 6}}, "HSE06+D3(BJ) against r²SCAN+rVV10": {"on_each_member's_sign": {"agree": 1, "disagree": 0, "too_close_to_tell": 4}, "on_each_pair's_order": {"agree": 4, "disagree": 0, "too_close_to_tell": 6}, "mean_difference": 0.028, "mean_absolute_difference_as_percent_of_the_mean_size": 28.6, "mean_absolute_difference_in_changes_between_members_as_percent_of_their_mean_size": 29.9}, "rev-vdW-DF2 against r²SCAN+rVV10": {"on_each_member's_sign": {"agree": 1, "disagree": 0, "too_close_to_tell": 4}, "on_each_pair's_order": {"agree": 4, "disagree": 0, "too_close_to_tell": 6}, "mean_difference": 0.03, "mean_absolute_difference_as_percent_of_the_mean_size": 26.8, "mean_absolute_difference_in_changes_between_members_as_percent_of_their_mean_size": 26.2}, "RPBE+D3(0) against r²SCAN+rVV10": {"on_each_member's_sign": {"agree": 1, "disagree": 0, "too_close_to_tell": 4}, "on_each_pair's_order": {"agree": 4, "disagree": 0, "too_close_to_tell": 6}, "mean_difference": 0.062, "mean_absolute_difference_as_percent_of_the_mean_size": 55.4, "mean_absolute_difference_in_changes_between_members_as_percent_of_their_mean_size": 55.1}}}, {"quantity": "the atom's binding energy in the deepest minimum that was found at the opening with the sheet's atoms in their places, from the free atom (positive where it binds), in eV", "methods_and_checks": ["Plane-wave PAW DFT in VASP 6.6.1, on a neutral, free-standing sheet. r²SCAN+rVV10 (in TaS₂ and NbS₂, rev-vdW-DF2) relaxed the minima and paths, which the learned potential PET-MAD-S 1.6 proposed, and the other functionals are single points at its structures. Energies are static, with no zero-point terms. This kind missed its only measured barrier: r²SCAN+rVV10 gives 4.2 eV for H through flat graphene, four times the 1.0 eV that one lab infers for it (Sun et al., arXiv:1912.09220), perhaps of another process. H's binding to graphene is within 3% of a value inferred from its lifetime on graphite, and Si's bond in graphene's vacancy within 4% of its imaged length. Six of seven observed sites or moments are right. The exception is H on h-BN, which is seen on B in a thin film, and here rests unbonded. Nothing is checked for the chalcogenides, or for a barrier at a defect. The search can miss a lower path or minimum. Two random cases that were searched again, harder and from another seed, gave the same within 1 meV, which is too few to say how often. The cell's size is still untested for atoms. The other functionals are at the main one's lattice constant, so part of their spread is strain. In graphene and h-BN, RPBE gains about 0.8 eV for each Å by which the sheet's bonds lengthen in all, which can be most of a low barrier, and rev-vdW-DF2 a third of that. "], "members": [{"member": "H", "r²SCAN+rVV10": 4.72, "HSE06+D3(BJ)": 4.64, "rev-vdW-DF2": 4.19, "RPBE+D3(0)": 3.98}, {"member": "B", "r²SCAN+rVV10": 11.35, "HSE06+D3(BJ)": 11.39, "rev-vdW-DF2": 10.11, "RPBE+D3(0)": 9.57}, {"member": "C", "r²SCAN+rVV10": 10.44, "HSE06+D3(BJ)": 10.27, "rev-vdW-DF2": 9.72, "RPBE+D3(0)": 9.28}, {"member": "N", "r²SCAN+rVV10": 7.51, "HSE06+D3(BJ)": 7.35, "rev-vdW-DF2": 7.33, "RPBE+D3(0)": 6.91}, {"member": "O", "r²SCAN+rVV10": 5.32, "HSE06+D3(BJ)": 4.88, "rev-vdW-DF2": 5.11, "RPBE+D3(0)": 4.55}, {"member": "F", "note": "1 of the proposed minima didn't relax in DFT, and could be lower.", "r²SCAN+rVV10": 3.62, "HSE06+D3(BJ)": 3.49, "rev-vdW-DF2": 3.52, "RPBE+D3(0)": 3.18}, {"member": "Si", "r²SCAN+rVV10": 9.29, "HSE06+D3(BJ)": 9.41, "rev-vdW-DF2": 7.83, "RPBE+D3(0)": 7.24}, {"member": "P", "r²SCAN+rVV10": 8.45, "HSE06+D3(BJ)": 8.59, "rev-vdW-DF2": 7.51, "RPBE+D3(0)": 6.81}, {"member": "S", "r²SCAN+rVV10": 6.76, "HSE06+D3(BJ)": 6.77, "rev-vdW-DF2": 5.79, "RPBE+D3(0)": 5.21}, {"member": "Cl", "r²SCAN+rVV10": 3.02, "HSE06+D3(BJ)": 3.02, "rev-vdW-DF2": 2.2, "RPBE+D3(0)": 1.61}, {"member": "Se", "r²SCAN+rVV10": 6.05, "HSE06+D3(BJ)": 6.06, "rev-vdW-DF2": 5.06, "RPBE+D3(0)": 4.42}, {"member": "Br", "r²SCAN+rVV10": 3.25, "HSE06+D3(BJ)": 3.26, "rev-vdW-DF2": 2.23, "RPBE+D3(0)": 1.64}], "agreement": {"margin": 0.1, "all methods": {"on_each_member's_sign": {"agree": 12, "disagree": 0}, "on_each_pair's_order": {"agree": 63, "disagree": 1, "too_close_to_tell": 2}}, "HSE06+D3(BJ) against r²SCAN+rVV10": {"on_each_member's_sign": {"agree": 12, "disagree": 0}, "on_each_pair's_order": {"agree": 66, "disagree": 0}, "mean_difference": -0.0542, "mean_absolute_difference_as_percent_of_the_mean_size": 1.6, "mean_absolute_difference_in_changes_between_members_as_percent_of_their_mean_size": 5.1}, "rev-vdW-DF2 against r²SCAN+rVV10": {"on_each_member's_sign": {"agree": 12, "disagree": 0}, "on_each_pair's_order": {"agree": 64, "disagree": 0, "too_close_to_tell": 2}, "mean_difference": -0.765, "mean_absolute_difference_as_percent_of_the_mean_size": 11.5, "mean_absolute_difference_in_changes_between_members_as_percent_of_their_mean_size": 15.0}, "RPBE+D3(0) against r²SCAN+rVV10": {"on_each_member's_sign": {"agree": 12, "disagree": 0}, "on_each_pair's_order": {"agree": 63, "disagree": 1, "too_close_to_tell": 2}, "mean_difference": -1.28, "mean_absolute_difference_as_percent_of_the_mean_size": 19.3, "mean_absolute_difference_in_changes_between_members_as_percent_of_their_mean_size": 18.2}}}]}